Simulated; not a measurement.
{"formula": "Sr3GaHO4", "space_group": "I4/mcm", "property": "refractive index and optical absorption", "method": {"name": "r²SCAN by independent particles, moved to HSE06's gap, without excitons, local fields, phonons or spin–orbit coupling", "program": "dft", "known_error": "In our tests on 54 crystals with direct gaps over 1.2 eV, it missed the refractive index measured below the gap by 3% on average, while Abbe numbers were about a quarter too high, and absorption near the edge was often only half the measured."}, "notes": ["The remaining notes are on the crystal's structure and ground state.", "The gap in r²SCAN is typically 20 to 30% too narrow, by our tests."], "values": {"refractive_index_at_long_wavelengths": 1.86, "electronic_permittivity": 3.44, "refractive_index_at_589_nm": 1.89, "refractive_index_at_589_nm_by_polarisation": {"across c": 1.88, "along c": 1.9}, "birefringence_at_long_wavelengths": 0.012, "birefringence_at_589_nm": 0.013, "abbe_number": 40, "onset_of_direct_absorption_at_1_per_μm_eV": 6.11, "onset_above_band_gap_eV": 0.37, "onset_of_direct_absorption_at_10_per_μm_eV": 6.21, "direct_absorption_at_589_nm_per_μm": 0, "efficiency_of_an_ideal_solar_cell_0.5_μm_thick_by_direct_absorption_percent": 0.0}, "structure": {"cell": {"a": 6.749, "c": 11.391}, "sites": [["Sr", "4a", 0, 0, 0.25], ["Sr", "8h", 0.1666, 0.6666, 0], ["Ga", "4b", 0, 0.5, 0.25], ["O", "16l", 0.1479, 0.6479, 0.3555], ["H", "4c", 0, 0, 0]], "relaxed_in": "r²SCAN", "starting_structure": "a guess, made by putting other elements into another crystal's structure, and relaxing or resizing it with learned potentials"}, "ground_state": {"method": "r²SCAN", "program": "dft", "energy_above_hull_meV_per_atom": 0, "magnetic_order": "none"}, "notes_on_the_results": {"notes": ["Every transition is moved up by 0.77 eV, which makes the least direct gap 5.73 eV, as in HSE06. That is also its band gap.", "The transition across r²SCAN's least direct gap, at Γ, is forbidden or nearly so: its Kane energy 2|p|²/m is under 0.01 eV. The first transition at that point whose mean Kane energy is 1 eV or more lies 0.38 eV higher.", "Direct absorption that is under 1 per μm, but can still matter in a thick piece, begins at the least direct gap of 5.73 eV.", "The polarisations' onsets lie close together: their spread, from where one reaches 1 per μm to where all do, is 0.08 eV.", "Up to 13 eV, the mean ε₂, smoothed by 0.1 eV, has peaks of 4.8 at 6.9 eV, 5.6 at 8.2 eV and 2.7 at 11.9 eV.", "The onsets share the error of HSE06's gap. In our tests on crystals other than halides to which it gave 4 to 6 eV, HSE06 missed 14 measured band gaps by 0.4 eV on average, nearly always too narrow, and 28 edges of absorption by as much, either way."]}, "run_times": {"this_property": ["HSE06 single point with band energies (18 atoms, 3×3×3 k-mesh, bands at 6 k-points): 16 s on 16 vCPUs (Intel Xeon).", "r²SCAN single point with independent-particle optics (18 atoms, 75 k-points, 154 bands, k·p interpolation between the k-points): 90 s on 4 vCPUs (Intel Xeon).", "r²SCAN single point with independent-particle optics (18 atoms, 75 k-points, 1 k-point for the optics, 65 empty bands): 13 s on 4 vCPUs (Intel Xeon).", "Together these used 11 vCPU-minutes."]}}